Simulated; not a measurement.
{"material": "P6₃/mcm Zr₅Si₃(10-10) on P4₂/ncm AuBr(001)", "family": "metals on semiconductors and insulators", "design": {"substrate": "AuBr", "film": "Zr5Si3", "fit": 1}, "method": "One abrupt interface between two stoichiometric slabs in vacuum, at 0 K, with the film strained to the substrate. Indices are on the axes of each space group's standard setting. Each crystal was relaxed beforehand in r²SCAN+rVV10 in VASP. The learned potential PET-MAD ranked its faces and endings, and with D3 chose the arrangement, and but for magnetic metals and some other magnets set the film's thinning and inner displacements and each slab's far face, which DFT holds as they are. r²SCAN+rVV10 in our DFT code (PAW, 480 eV, dipole correction) relaxed up to 6 Å on each side of the interface, and the same atoms of each slab alone, for up to three pairs of endings. The values are those of the pair with the highest work of separation less the cost of its two cuts, which is the potential's less what the bare slabs gain in DFT. Band edges are those of the unstrained bulk crystals in HSE06, plus any spin–orbit shift from r²SCAN in VASP, lined up by the atoms' potentials in each slab's middle, and followed to the interface along any field there.", "check_against_measurements": {"summary": "The barriers were compared with published measurements on 249 pairs, whatever face was measured and with a pair's two barriers related by its measured gap, and were 0.45 eV off for electrons and 0.53 for holes (root mean square), with the largest misses on wide gaps. Their differences between two substrates under one metal beat predicting none, though for electrons only narrowly without the gaps of over 5 eV, but those between two metals on one substrate didn't: they were 0.44 eV off against 0.38, though 70% of those measured at 0.2 eV or more had the right sign. The works were compared with those of 62 pairs, mostly from liquid drops on ceramics or glass and then raised by 28% (the median by which the solid metals' calculated surface energies exceed their liquids' measured surface tensions), and were 0.76 J/m² too high on average, most of all on nitrides, SiC and diamond, and their differences were worse than predicting none (1.04 against 0.54 J/m²). The dipole is unchecked. Where two metals' barriers were calculated to differ by 0.65 eV or more, the measured difference was typically a third of that, so a ranking of metals is the calculation's, and may not hold in real contacts. The 25 electron barriers that were calculated at 0.6 eV or less, with 1.5 eV or more for holes, were 0.5 eV too low on average. About a fifth of the library was added after this comparison: most of its magnets, ordered alloys and semimetals, every crystal of over 24 atoms, and those with Pr, Nd or a noble gas. Eleven electron barriers with those metals, seven of them Cr's, were then 0.77 eV off, or 0.43 without Cr on BN, which was 2.2 eV too low. Three more were stopped unfinished.", "properties": {"electron barrier": {"bar": "missed, with an error in a change of substrate of 0.63 eV, against a bar of 0.40 and 1.31 for predicting no change", "least_change_taken_as_resolved": "0.65 eV"}, "hole barrier": {"bar": "missed, with an error in a change of substrate of 0.80 eV, against a bar of 0.40 and 1.71 for predicting no change", "least_change_taken_as_resolved": "0.8 eV"}}, "failed": {"a barrier's change between two metals on one substrate": "an error of 0.44 eV, against a bar of 0.40 and 0.38 for predicting no change", "work of separation": "an error in a change of 1.04 J/m², against a bar of 0.45 and 0.54 for predicting no change"}}, "known_limit": "Against measurements of liquid metals on crystals with a gap, this method's works of separation did worse than predicting no change. They are those of ideal, clean faces, and can be many times the measured ones, above all on diamond, SiC and nitrides.", "warnings": ["Nothing tests how far the two crystals would react in time, or whether this interface could be grown. Other faces, endings or oxygen contents can give very different values."], "caution": "Some of these results are doubtful; see the notes after them.", "substrate": {"formula": "AuBr", "space_group": "P4_2/ncm", "lattice_lengths_A": [4.184, 4.184, 12.564], "face": "(001)", "cells_in_the_ending": 1, "outer_planes_before_relaxing": "Br, Au₂ at 2.0 Å", "on_the_relaxed_bare_face": "each element's outermost atom lies at a depth of 0.0 Å for Br and 2.0 Å for Au", "hse06_gap_eV": 2.5, "r2scan_rvv10_gap_without_spin_orbit_coupling_eV": 1.82, "spin_orbit_coupling_included": true, "bare_ionisation_energy_eV": 5.8, "bare_electron_affinity_eV": 3.3}, "film": {"formula": "Zr5Si3", "space_group": "P6_3/mcm", "lattice_lengths_A": [7.985, 7.985, 5.552], "face": "(10-10)", "cells_in_the_ending": 1, "outer_planes_before_relaxing": "Zr₂Si₂, Zr₂ at 1.8 Å, Zr₂ at 2.3 Å, Si₂ at 2.7 Å", "on_the_relaxed_bare_face": "each element's outermost atom lies at a depth of 0.0 Å for Zr and 0.0 Å for Si", "note": "The lattice lengths are the unstrained crystal's, and the bare levels the strained film's.", "bare_work_function_eV": 3.7}, "fit": "3 cells of Zr₅Si₃(10-10) on 8 of AuBr(001), with [1-210] along [100], in 140.0 Å² and 192 atoms; the film is strained by +4.8% and +0.5% in the plane and −1.6% along its normal", "values": {"electron_barrier_eV": 2.21, "hole_barrier_eV": 0.3, "work_of_separation_J_per_m2": 2.56, "shortest_distance_across_A": 2.35, "interface_dipole_eV": -1.81}, "standard_errors": {"electron_barrier_eV": 0.2, "hole_barrier_eV": 0.2, "interface_dipole_eV": 0.2}, "definitions": {"electron_barrier_eV": "The substrate's conduction edge less the Fermi level.", "hole_barrier_eV": "The Fermi level less the substrate's valence edge.", "work_of_separation_J_per_m2": "The energy to part the interface into two relaxed slabs, with the film still strained.", "shortest_distance_across_A": "The shortest distance between an atom of the substrate and one of the film.", "interface_dipole_eV": "How far joining raises the film's levels against the substrate's, from where a common vacuum level puts them.", "standard_errors": "Rough allowances for tied endings, a field in a slab, charge in r²SCAN's bands or a semimetal's gap on the k-mesh. They aren't statistical, and leave out the method's own error."}, "search": ["the learned potential PET-MAD, with D3's dispersion, relaxed 30 placings of 3 pairs of endings, and has a work of separation of 2.60 J/m² for this one", "AuBr ends, before relaxing and in one cell of its face, in Br, Au₂ at 2.0 Å", "Zr₅Si₃ ends, before relaxing and in one cell of its face, in Zr₂Si₂, Zr₂ at 1.8 Å, Zr₂ at 2.3 Å, Si₂ at 2.7 Å"], "other_endings": [], "bonding": "shortest distance across 2.35 Å (Si–Au, the film's atom first); contacts within 1.17 times their covalent radii and 0.7 Å of both atoms' shortest: Si–Au 6.4 per nm² at 2.35–2.58 Å, Zr–Br 14.3 per nm² at 2.66–3.03 Å, Zr–Au 7.9 per nm² at 2.78–3.07 Å", "structure": {"cell_A": [[8.367, 0.0, 0.0], [0.0, 16.735, 0.0], [0.0, 0.0, 43.2]], "symbols": "Br Au Au Br Br Au Au Br Br Au Au Br Br Au Au Br Br Au Au Br Br Au Au Br Br Au Au Br Br Au Au Br Br Au Au Br Br Au Au Br Br Au Au Br Br Au Au Br Br Au Au Br Br Au Au Br Br Au Au Br Br Au Au Br Br Au Au Br Br Au Au Br Br Au Au Br Br Au Au Br Br Au Au Br Br Au Au Br Br Au Au Br Br Au Au Br Zr Zr Zr Zr Si Si Si Si Zr Zr Zr Zr Zr Zr Si Si Zr Zr Zr Zr Si Si Si Si Zr Zr Zr Zr Zr Zr Si Si Zr Zr Zr Zr Si Si Si Si Zr Zr Zr Zr Zr Zr Si Si Zr Zr Zr Zr Si Si Si Si Zr Zr Zr Zr Zr Zr Si Si Zr Zr Zr Zr Si Si Si Si Zr Zr Zr Zr Zr Zr Si Si Zr Zr Zr Zr Si Si Si Si Zr Zr Zr Zr Zr Zr Si Si", "substrate_atoms": 96, "positions_from_the_learned_potential_A": [[0.0, 2.09, 6.73], [1.05, 1.04, 8.72], [3.14, 3.13, 8.73], [2.09, 16.73, 10.71], [0.0, 2.09, 13.01], [3.14, 1.05, 15.0], [1.05, 3.14, 15.0], [2.09, 0.0, 16.98], [7.98, 2.66, 19.33], [0.67, 1.04, 20.76], [2.89, 2.79, 20.96], [2.15, 16.2, 22.01], [0.0, 6.27, 6.73], [1.05, 5.22, 8.72], [3.14, 7.31, 8.73], [2.09, 4.18, 10.71], [0.0, 6.28, 13.01], [3.14, 5.23, 15.0], [1.05, 7.32, 15.0], [2.09, 4.18, 16.98], [8.15, 6.57, 20.09], [6.55, 4.97, 21.41], [3.16, 7.32, 20.74], [1.33, 4.08, 22.43], [0.0, 10.46, 6.73], [1.05, 9.41, 8.72], [3.14, 11.5, 8.73], [2.09, 8.36, 10.71], [0.0, 10.46, 13.01], [3.14, 9.41, 15.0], [1.05, 11.5, 15.0], [2.09, 8.37, 16.98], [0.24, 10.4, 19.15], [6.64, 10.29, 20.76], [4.21, 12.08, 21.48], [1.98, 9.05, 21.98], [0.0, 14.64, 6.73], [1.05, 13.59, 8.72], [3.14, 15.68, 8.73], [2.09, 12.54, 10.71], [0.0, 14.64, 13.01], [3.14, 13.6, 15.0], [1.05, 15.69, 15.0], [2.09, 12.55, 16.98], [7.99, 15.14, 19.73], [8.08, 12.73, 19.69], [6.06, 16.33, 21.17], [1.53, 12.31, 22.46], [4.19, 2.09, 6.73], [5.23, 1.04, 8.72], [7.32, 3.13, 8.73], [6.28, 16.73, 10.71], [4.18, 2.09, 13.01], [7.32, 1.05, 15.0], [5.23, 3.14, 15.0], [6.28, 0.0, 16.98], [4.26, 1.5, 19.45], [4.57, 0.94, 23.05], [4.63, 3.79, 22.92], [0.32, 1.28, 24.29], [4.19, 6.27, 6.73], [5.23, 5.22, 8.72], [7.32, 7.31, 8.73], [6.28, 4.18, 10.71], [4.18, 6.28, 13.01], [7.32, 5.23, 15.0], [5.23, 7.32, 15.0], [6.28, 4.18, 16.98], [4.21, 5.59, 19.51], [4.46, 6.58, 23.03], [6.62, 7.78, 21.81], [0.24, 6.46, 24.26], [4.19, 10.46, 6.73], [5.23, 9.41, 8.72], [7.32, 11.5, 8.73], [6.28, 8.36, 10.71], [4.18, 10.46, 13.01], [7.32, 9.41, 15.0], [5.23, 11.5, 15.0], [6.28, 8.37, 16.98], [4.16, 10.41, 19.47], [4.92, 9.69, 22.83], [6.79, 12.65, 22.24], [0.13, 9.74, 24.39], [4.19, 14.64, 6.73], [5.23, 13.59, 8.72], [7.32, 15.68, 8.73], [6.28, 12.54, 10.71], [4.18, 14.64, 13.01], [7.32, 13.6, 15.0], [5.23, 15.69, 15.0], [6.28, 12.55, 16.98], [4.26, 14.4, 20.05], [4.68, 14.49, 22.85], [6.65, 2.25, 21.78], [0.24, 14.74, 24.29], [7.5, 16.36, 36.47], [1.34, 13.57, 36.47], [4.42, 12.18, 36.04], [4.42, 14.96, 36.04], [7.0, 13.57, 35.85], [1.85, 16.36, 35.85], [6.02, 16.36, 34.16], [2.83, 13.57, 34.16], [0.24, 12.17, 33.86], [0.24, 14.96, 33.86], [5.48, 13.57, 33.28], [3.36, 16.36, 33.28], [6.61, 16.36, 31.56], [2.24, 13.57, 31.56], [1.2, 16.36, 31.56], [7.65, 13.57, 31.56], [3.37, 16.35, 29.85], [5.47, 13.57, 29.85], [0.26, 12.17, 29.29], [0.25, 14.97, 29.27], [2.79, 13.57, 28.93], [6.09, 16.37, 28.9], [1.91, 16.36, 27.4], [6.97, 13.56, 27.46], [4.39, 12.17, 27.05], [4.44, 14.96, 27.12], [1.34, 13.54, 26.49], [7.54, 16.36, 26.39], [2.54, 16.3, 24.73], [6.36, 13.45, 24.86], [5.33, 16.19, 24.84], [3.56, 13.62, 24.88], [7.5, 5.2, 36.47], [1.34, 2.41, 36.47], [4.42, 1.02, 36.04], [4.42, 3.81, 36.04], [7.0, 2.42, 35.85], [1.85, 5.2, 35.85], [6.02, 5.21, 34.16], [2.83, 2.42, 34.16], [0.24, 1.02, 33.86], [0.24, 3.81, 33.86], [5.48, 2.41, 33.28], [3.36, 5.2, 33.28], [6.61, 5.2, 31.56], [2.24, 2.41, 31.56], [1.2, 5.2, 31.56], [7.65, 2.41, 31.56], [3.37, 5.2, 29.85], [5.47, 2.41, 29.85], [0.25, 1.02, 29.26], [0.25, 3.81, 29.28], [2.8, 2.39, 28.92], [6.07, 5.21, 28.92], [1.9, 5.18, 27.38], [6.98, 2.43, 27.4], [4.46, 1.01, 27.05], [4.44, 3.8, 27.09], [1.36, 2.46, 26.5], [7.53, 5.16, 26.47], [2.56, 5.08, 24.68], [6.34, 2.49, 24.74], [5.39, 5.19, 24.91], [3.52, 2.41, 24.86], [7.5, 10.78, 36.47], [1.34, 7.99, 36.47], [4.42, 6.6, 36.04], [4.42, 9.39, 36.04], [7.0, 7.99, 35.85], [1.85, 10.78, 35.85], [6.02, 10.78, 34.16], [2.83, 7.99, 34.16], [0.24, 6.6, 33.86], [0.24, 9.39, 33.86], [5.48, 7.99, 33.28], [3.36, 10.78, 33.28], [6.61, 10.78, 31.56], [2.24, 7.99, 31.56], [1.2, 10.78, 31.56], [7.65, 7.99, 31.56], [3.37, 10.78, 29.85], [5.47, 7.99, 29.85], [0.25, 6.6, 29.25], [0.24, 9.39, 29.25], [2.77, 7.99, 28.9], [6.03, 10.79, 28.95], [1.89, 10.8, 27.34], [6.95, 7.98, 27.42], [4.42, 6.58, 27.08], [4.41, 9.37, 27.07], [1.31, 8.01, 26.38], [7.46, 10.85, 26.57], [2.66, 10.83, 24.42], [6.32, 8.04, 24.75], [5.36, 10.79, 24.92], [3.51, 7.98, 24.87]], "relaxed_positions_A": [[0.0, 2.09, 6.73], [1.05, 1.04, 8.72], [3.14, 3.13, 8.73], [2.09, 16.73, 10.71], [0.0, 2.09, 13.01], [3.14, 1.05, 15.0], [1.05, 3.14, 15.0], [2.09, 0.0, 16.98], [7.97, 2.63, 19.31], [0.71, 1.12, 20.84], [2.96, 2.93, 20.87], [2.2, 16.26, 21.98], [0.0, 6.27, 6.73], [1.05, 5.22, 8.72], [3.14, 7.31, 8.73], [2.09, 4.18, 10.71], [0.0, 6.28, 13.01], [3.14, 5.23, 15.0], [1.05, 7.32, 15.0], [2.09, 4.18, 16.98], [8.0, 6.54, 20.09], [6.35, 5.06, 21.41], [3.28, 7.34, 20.71], [1.49, 4.32, 22.26], [0.0, 10.46, 6.73], [1.05, 9.41, 8.72], [3.14, 11.5, 8.73], [2.09, 8.36, 10.71], [0.0, 10.46, 13.01], [3.14, 9.41, 15.0], [1.05, 11.5, 15.0], [2.09, 8.37, 16.98], [0.3, 10.35, 19.4], [6.28, 10.37, 20.08], [4.12, 12.23, 21.54], [2.07, 8.91, 22.09], [0.0, 14.64, 6.73], [1.05, 13.59, 8.72], [3.14, 15.68, 8.73], [2.09, 12.54, 10.71], [0.0, 14.64, 13.01], [3.14, 13.6, 15.0], [1.05, 15.69, 15.0], [2.09, 12.55, 16.98], [7.95, 15.14, 19.68], [8.18, 12.74, 19.64], [6.43, 16.32, 21.46], [1.56, 12.21, 22.49], [4.19, 2.09, 6.73], [5.23, 1.04, 8.72], [7.32, 3.13, 8.73], [6.28, 16.73, 10.71], [4.18, 2.09, 13.01], [7.32, 1.05, 15.0], [5.23, 3.14, 15.0], [6.28, 0.0, 16.98], [4.31, 1.58, 19.41], [4.72, 0.88, 23.11], [4.58, 3.77, 22.97], [0.3, 1.2, 24.3], [4.19, 6.27, 6.73], [5.23, 5.22, 8.72], [7.32, 7.31, 8.73], [6.28, 4.18, 10.71], [4.18, 6.28, 13.01], [7.32, 5.23, 15.0], [5.23, 7.32, 15.0], [6.28, 4.18, 16.98], [4.25, 5.71, 19.27], [4.54, 6.63, 22.99], [6.64, 8.0, 21.74], [0.23, 6.45, 24.31], [4.19, 10.46, 6.73], [5.23, 9.41, 8.72], [7.32, 11.5, 8.73], [6.28, 8.36, 10.71], [4.18, 10.46, 13.01], [7.32, 9.41, 15.0], [5.23, 11.5, 15.0], [6.28, 8.37, 16.98], [3.9, 10.47, 19.47], [5.32, 10.05, 22.76], [6.76, 12.65, 22.09], [0.23, 9.69, 24.46], [4.19, 14.64, 6.73], [5.23, 13.59, 8.72], [7.32, 15.68, 8.73], [6.28, 12.54, 10.71], [4.18, 14.64, 13.01], [7.32, 13.6, 15.0], [5.23, 15.69, 15.0], [6.28, 12.55, 16.98], [4.22, 14.35, 20.0], [4.72, 14.59, 22.87], [6.63, 2.36, 21.72], [0.27, 14.69, 24.31], [7.54, 16.33, 36.5], [1.38, 13.54, 36.5], [4.46, 12.15, 36.07], [4.46, 14.93, 36.07], [7.03, 13.54, 35.89], [1.89, 16.33, 35.88], [6.05, 16.33, 34.2], [2.87, 13.54, 34.2], [0.28, 12.14, 33.9], [0.28, 14.93, 33.9], [5.52, 13.54, 33.32], [3.4, 16.33, 33.31], [6.65, 16.33, 31.59], [2.28, 13.53, 31.59], [1.23, 16.33, 31.59], [7.69, 13.54, 31.59], [3.41, 16.32, 29.88], [5.51, 13.54, 29.88], [0.29, 12.15, 29.32], [0.28, 14.94, 29.28], [2.82, 13.54, 28.96], [6.11, 16.33, 28.93], [1.94, 16.32, 27.41], [6.99, 13.54, 27.45], [4.43, 12.14, 27.09], [4.45, 14.93, 27.14], [1.37, 13.51, 26.52], [7.56, 16.31, 26.43], [2.58, 16.27, 24.68], [6.39, 13.32, 24.76], [5.36, 16.07, 24.86], [3.6, 13.59, 24.91], [7.54, 5.17, 36.5], [1.38, 2.38, 36.5], [4.46, 0.99, 36.07], [4.46, 3.77, 36.07], [7.03, 2.38, 35.89], [1.89, 5.17, 35.88], [6.05, 5.17, 34.2], [2.87, 2.38, 34.2], [0.28, 0.98, 33.9], [0.28, 3.77, 33.9], [5.52, 2.38, 33.32], [3.4, 5.17, 33.31], [6.65, 5.17, 31.59], [2.28, 2.38, 31.59], [1.23, 5.17, 31.59], [7.69, 2.38, 31.59], [3.41, 5.16, 29.88], [5.51, 2.38, 29.88], [0.28, 0.99, 29.27], [0.29, 3.77, 29.31], [2.84, 2.36, 28.94], [6.1, 5.15, 28.95], [1.92, 5.15, 27.41], [7.0, 2.39, 27.41], [4.49, 0.98, 27.03], [4.47, 3.76, 27.09], [1.36, 2.44, 26.49], [7.56, 5.1, 26.48], [2.54, 5.04, 24.69], [6.41, 2.57, 24.71], [5.39, 5.23, 24.9], [3.53, 2.38, 24.84], [7.54, 10.75, 36.5], [1.38, 7.96, 36.5], [4.46, 6.57, 36.07], [4.46, 9.35, 36.07], [7.03, 7.96, 35.89], [1.89, 10.75, 35.88], [6.05, 10.75, 34.2], [2.87, 7.96, 34.2], [0.28, 6.56, 33.9], [0.28, 9.35, 33.9], [5.52, 7.96, 33.32], [3.4, 10.75, 33.31], [6.65, 10.75, 31.59], [2.28, 7.95, 31.59], [1.23, 10.75, 31.59], [7.69, 7.96, 31.59], [3.41, 10.74, 29.88], [5.51, 7.96, 29.88], [0.28, 6.56, 29.27], [0.29, 9.35, 29.27], [2.81, 7.94, 28.95], [6.06, 10.74, 28.97], [1.94, 10.77, 27.35], [6.97, 7.95, 27.43], [4.44, 6.54, 27.12], [4.43, 9.33, 27.09], [1.36, 7.98, 26.44], [7.53, 10.84, 26.61], [2.79, 10.76, 24.38], [6.31, 8.06, 24.69], [5.42, 10.73, 25.01], [3.56, 7.9, 24.89]], "largest_force_eV_per_A": 0.043}, "notes_on_the_results": {"warnings": ["The Fermi level has reached r²SCAN's own valence band, whose carriers hold it back, so the barriers are less sure. The edges are read just behind the relaxed atoms.", "The joined cell has rearranged, moving an atom of Au in AuBr by 3.5 Å, and another search could end elsewhere.", "The crystals have begun to react or mix, and the values include that. These atoms have lost at least half of their shortest bonds to their own crystal, and are bonded to the other: 7 Br of AuBr (from Au to Zr), 4 Au of AuBr (from Br to Si) and 3 Au of AuBr (from Br to Zr).", "The calculated cell of AuBr differs in shape from its measured one by over 5%, so the fit and the strains may not be the real crystal's.", "In the joined cell, through much of the slab of AuBr, some distances between neighbours have changed by about 1.3 Å beyond any strain, so it may no longer have the structure that is named."]}, "run_times": ["structure search with the learned potential PET-MAD and D3 (192 atoms): 639 s on 16 vCPUs (AMD EPYC).", "r²SCAN+rVV10 potentials and edges of a bulk crystal in our DFT code (8 atoms): 5 s on 16 vCPUs (AMD EPYC).", "HSE06 band edges of a bulk crystal in our DFT code (8 atoms): 9 s on 16 vCPUs (AMD EPYC).", "r²SCAN+rVV10 relaxation of a slab in our DFT code, 3 runs (96 to 192 atoms): 52 to 921 s each on 16 vCPUs (AMD EPYC).", "r²SCAN+rVV10 single point of a slab in our DFT code, 3 runs (96 to 192 atoms): 48 to 471 s each on 16 vCPUs (AMD EPYC)."]}